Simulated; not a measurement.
{"formula": "RbAg2F5", "space_group": "C2/c", "property": "magnetic ground state among collinear orders", "method": {"name": "r²SCAN", "program": "dft", "known_error": "On insulators without a U in our tests, it told rightly whether a magnet has a net moment or is an antiferromagnet in 124 of 135, missed measured ordered moments by 0.4 μB on average, and gave an order to 9 of 22 that really have none. Its competing phases and elements may have used any of our builds. Put on one zero, their energies agreed within 0.13 meV per atom in nine of ten, but about one magnetic run in fifty ended in another state."}, "notes": ["The moments are spins alone, and a site's is that within a sphere whose radius is about 0.4 of its atom's shortest bond.", "A label such as Ag2 counts that element's sites, in the structure's order."], "caution": "Some of these results are doubtful; see the notes after them.", "values": {"magnetic_order": "antiferromagnetic", "kind_of_order_is_decided_in_this_method": true, "net_moment_μB_per_formula_unit": 0.0, "site_moments_μB": {"Ag2": [0.42, -0.42], "Ag1": [0.44, -0.44], "F2": [0.09, -0.09]}, "list_of_orders": [{"order": "the ground state's order (spins opposed in all of the Ag1–Ag1 pairs at 3.23 Å, none of the Ag1–Ag2 pairs at 3.73 Å, all of the Ag2–Ag2 pairs at 3.86 Å and all of the Ag1–Ag2 pairs at 3.90 Å)", "energy_meV_per_magnetic_atom": -19.1}, {"order": "spins opposed in none of the Ag1–Ag1 pairs at 3.23 Å, all of the Ag1–Ag2 pairs at 3.73 Å, none of the Ag2–Ag2 pairs at 3.86 Å and all of the Ag1–Ag2 pairs at 3.90 Å", "energy_meV_per_magnetic_atom": 0}, {"order": "spins opposed in all of the Ag1–Ag1 pairs at 3.23 Å, half of the Ag1–Ag2 pairs at 3.73 Å, all of the Ag2–Ag2 pairs at 3.86 Å and half of the Ag1–Ag2 pairs at 3.90 Å", "energy_meV_per_magnetic_atom": 24}]}, "structure": {"cell": {"a": 9.537, "b": 11.48, "c": 6.456, "beta": 126.37}, "sites": [["Rb", "4e", 0, 0.3387, 0.25], ["Ag", "4a", 0, 0, 0], ["Ag", "4c", 0.25, 0.25, 0], ["F", "4e", 0, 0.6777, 0.25], ["F", "8f", 0.163, 0.1316, 0.2305], ["F", "8f", 0.1923, 0.1205, 0.734]], "relaxed_in": "r²SCAN", "starting_structure": "a calculated one, made by putting other elements into a structure from the Materials Project or the Crystallography Open Database and relaxing it with the learned potential PET-OMat"}, "ground_state": {"method": "r²SCAN", "program": "dft", "energy_above_hull_meV_per_atom": 41}, "notes_on_the_results": {"notes": ["By their coarse meshes of k-points, the list's energies can be several meV off.", "The crystal's relaxation moved far from the starting structure.", "The crystal's relaxation began in space group Imma with 16 atoms in the primitive cell, and didn't keep that symmetry.", "Spins are opposed in all of the Ag1–Ag1 pairs at 3.23 Å and in none of the Ag1–Ag2 pairs at 3.73 Å. The spins form alternating (001) layers, 2.6 Å apart. The pairs that F bridges at over 140° are Ag–F–Ag at 3.90 Å (140°), all opposed.", "This is the lowest state found from 26 collinear starts. The list's distances and energies, per Ag, are from rougher runs with fewer k-points, on one structure close to the final one. With the two compared states relaxed and with the full k-points, this state lies 15.5 meV per Ag below the state that parallel spins led to. Some spins of a parallel start turned over by themselves, so there is no relaxed parallel state to compare with. The list leaves out further states, from +34 up.", "The state that parallel spins led to gains 55 meV per Ag by a distortion that changes the crystal's symmetry, to which an opposed order led, and the comparison allows for that.", "Without a U, the gap in r²SCAN of a compound with moments on an open d shell can be several times too narrow."]}}